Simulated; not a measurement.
{"formula": "CaSnN2", "space_group": "Pna2_1", "property": "electric field gradients and quadrupole couplings", "method": {"name": "r²SCAN", "program": "dft", "known_error": "In our tests on 74 crystals, 83 quadrupole couplings of various elements lay typically 10% from the measured ones, and within 25% four times in five, though small ones can be far off."}, "notes": ["The gradients are for atoms at rest. Vzz is the tensor's principal value of largest size. A coupling is the size of eQVzz/h, for the isotope's tabulated quadrupole moment Q (Stone, IAEA, INDC(NDS)-0833, 2021). A site's number counts its element's sites in the structure's order.", "Spin–orbit coupling is left out, which can move the gradients at and beside Sn. In our tests it moved some heavy elements' by next to nothing, and Bi's in Bi₂Se₃ by over half.", "The remaining notes are on the crystal's structure and ground state.", "The gap in r²SCAN is typically 20 to 30% too narrow, by our tests."], "caution": "Some of these results are doubtful; see the notes after them.", "structure": {"cell": {"a": 6.11, "b": 7.708, "c": 5.603}, "sites": [["Ca", "4a", 0.0824, 0.1229, 0], ["Sn", "4a", 0.0695, 0.6271, 0.0167], ["N", "4a", 0.0487, 0.6031, 0.3849], ["N", "4a", 0.0997, 0.1471, 0.4303]], "relaxed_in": "r²SCAN", "starting_structure": "a calculated one from the Materials Project"}, "values": {"sites": {"Ca": {"Vzz_1e21_V_per_m2": -2.51, "asymmetry": 0.57, "isotope": "43Ca", "quadrupole_coupling_size_MHz": 2.47, "highest_NQR_line_MHz": 0.512}, "Sn": {"Vzz_1e21_V_per_m2": -2.13, "asymmetry": 0.8}, "N1": {"Vzz_1e21_V_per_m2": 4.62, "asymmetry": 0.99, "isotope": "14N", "quadrupole_coupling_size_MHz": 2.28, "highest_NQR_line_MHz": 2.28}, "N2": {"Vzz_1e21_V_per_m2": 4.93, "asymmetry": 0.74, "Vzz_axis": "at 29° to its shortest bond (to Sn)", "isotope": "14N", "quadrupole_coupling_size_MHz": 2.44, "highest_NQR_line_MHz": 2.28}}}, "ground_state": {"method": "r²SCAN", "program": "dft", "energy_above_hull_meV_per_atom": 25, "magnetic_order": "none"}, "notes_on_the_results": {"notes": ["By Löwdin's projections, N1's p orbital along the axis of Vzz holds 1.32 electrons, and the two across it 1.55 each on average; N2's p orbital along the axis of Vzz holds 1.30 electrons, and the two across it 1.55 each on average. These counts move charge from anions to cations, so they compare only between sites with like neighbours, and to about 0.03 electron. In our tests such counts followed large changes of a gradient, but not always those of about 10%.", "Where the asymmetry is near 1, Vzz's sign and axis say little.", "The remaining notes are on the crystal's structure and ground state.", "The crystal lies 25 meV per atom above another structure of this formula, one from Alexandria in space group R-3m."]}, "run_times": {"this_property": ["r²SCAN single point with electric field gradients (16 atoms, 150 k-points): 25 s on 4 vCPUs (AMD EPYC).", "r²SCAN single point (16 atoms, 150 k-points): 32 s on 4 vCPUs (AMD EPYC).", "Together these used 3.8 vCPU-minutes."]}}